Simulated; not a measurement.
{"formula": "LiCaSb", "space_group": "Pnma", "property": "elastic stiffness", "method": {"name": "r²SCAN, from the stresses under strains of about 1% with the atoms relaxed, at 0 K", "program": "dft", "known_error": "In our tests of r²SCAN on semiconductors and insulators without moments, the bulk modulus was typically 6% from the measured one (167 crystals), and the shear modulus 4%, mostly too high (57)."}, "notes": ["The constants are the independent ones, in Voigt's notation, with x along a and y in the plane of a and b.", "The first three moduli are a polycrystal's, as Hill's means of Reuss's and Voigt's bounds, and they give the sound speeds and the Debye temperature. The hydrostatic bulk modulus is a single crystal's, in the limit of zero pressure. The minimum conductivity is Cahill's estimate of what vibrations alone would carry in the same solid fully disordered, at high temperature, and isn't the crystal's.", "An elastically stable crystal can still have unstable vibrations.", "The values leave out spin–orbit coupling.", "The remaining notes are on the crystal's structure and ground state.", "With spin–orbit coupling a gap in r²SCAN is usually too narrow, so it needn't be nearer the real one than the gap without."], "caution": "The crystal's structure or ground state is in some doubt; see the notes after the results.", "values": {"bulk_modulus_GPa": 38.0, "shear_modulus_GPa": 29.4, "young_modulus_GPa": 70.2, "poisson_ratio": 0.19, "elastically_stable": true, "elastic_constants_GPa": {"C11": 85.2, "C12": 20.3, "C13": 11.2, "C22": 87.8, "C23": 32.6, "C33": 53.2, "C44": 39.2, "C55": 27.1, "C66": 33.7}, "density_g_per_cm3": 3.8, "hydrostatic_bulk_modulus_GPa": 36.6, "bulk_modulus_bounds_GPa": [36.6, 39.4], "shear_modulus_bounds_GPa": [28.0, 30.8], "universal_anisotropy_index": 0.57, "bulk_over_shear_modulus": 1.29, "young_moduli_along_x_y_z_GPa": [80.2, 65.6, 40.9], "linear_compressibilities_along_x_y_z_per_TPa": [8.89, 3.95, 14.5], "longitudinal_sound_speed_km_per_s": 4.51, "transverse_sound_speed_km_per_s": 2.78, "mean_sound_speed_km_per_s": 3.07, "debye_temperature_K": 314, "minimum_lattice_thermal_conductivity_W_per_m_K": 0.66}, "structure": {"cell": {"a": 7.657, "b": 4.626, "c": 8.321}, "sites": [["Li", "4c", 0.1507, 0.25, 0.0721], ["Ca", "4c", 0.0106, 0.25, 0.7023], ["Sb", "4c", 0.2685, 0.25, 0.4002]], "relaxed_in": "r²SCAN", "starting_structure": "a calculated one from the Materials Project"}, "ground_state": {"method": "r²SCAN", "program": "dft", "energy_above_hull_meV_per_atom": 0, "magnetic_order": "none"}, "notes_on_the_results": {"notes": ["The remaining notes are on the crystal's structure and ground state.", "Without spin–orbit coupling, a narrow gap in r²SCAN of a compound of Sb, Te, Hg or Tl can be too wide as well as too narrow."]}, "run_times": {"this_property": ["r²SCAN relaxation in a fixed cell for the elastic constants, 7 runs (12 atoms, 60 k-points): from 11 s (1 step) to 73 s (4 steps) on 4 vCPUs, summing to 3.0 min."]}}